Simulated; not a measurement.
{"formula": "Ac2Cu2O5", "space_group": "C2/m", "property": "magnetic ground state among collinear orders", "method": {"name": "r²SCAN", "program": "dft", "known_error": "On insulators without a U in our tests, it told rightly whether a magnet has a net moment or is an antiferromagnet in 124 of 135, missed measured ordered moments by 0.4 μB on average, and gave an order to 9 of 22 that really have none."}, "notes": ["The moments are spins alone, and a site's is that within a sphere whose radius is about 0.4 of its atom's shortest bond.", "A label such as O2 counts that element's sites, in the structure's order.", "The values with spin–orbit coupling rest on a further run, with no atom moved and the spins started along c. All the others leave it out."], "caution": "Some of these results are doubtful; see the notes after them.", "structure": {"cell": {"a": 13.386, "b": 4.141, "c": 5.209, "beta": 107.35}, "sites": [["Cu", "4i", 0.091, 0, 0.7821], ["Ac", "4i", 0.3798, 0, 0.6892], ["O", "2a", 0, 0, 0], ["O", "4i", 0.1814, 0, 0.5727], ["O", "4i", 0.4158, 0, 0.2187]], "relaxed_in": "r²SCAN", "starting_structure": "a calculated one from the Alexandria database"}, "values": {"magnetic_order": "antiferromagnetic", "kind_of_order_is_decided_in_this_method": true, "net_moment_μB_per_formula_unit": 0.0, "site_moments_μB": {"Cu": [0.46, -0.46], "O2": [0.06, -0.06]}, "with_spin_orbit": {"sizes_of_spin_moments_μB": {"Cu": 0.46}}, "without_it_on_the_same_k_points": {"sizes_of_spin_moments_μB": {"Cu": 0.46}}, "list_of_orders": [{"order": "the ground state's order (spins opposed in all of the Cu–Cu pairs at 3.21 Å, all at 3.79 Å, all at 4.14 Å and half at 4.67 Å)", "energy_meV_per_magnetic_atom": -78}, {"order": "spins opposed in none of the Cu–Cu pairs at 3.21 Å, all at 3.79 Å, all at 4.14 Å and half at 4.67 Å", "energy_meV_per_magnetic_atom": -77}, {"order": "spins opposed in all of the Cu–Cu pairs at 3.21 Å, none at 3.79 Å, all at 4.14 Å and half at 4.67 Å", "energy_meV_per_magnetic_atom": -53}, {"order": "spins opposed in none of the Cu–Cu pairs at 3.21 Å, none at 3.79 Å, all at 4.14 Å and half at 4.67 Å", "energy_meV_per_magnetic_atom": -52}, {"order": "parallel spins (0.3 μB on Cu)", "energy_meV_per_magnetic_atom": 0}]}, "ground_state": {"method": "r²SCAN", "program": "dft", "energy_above_hull_meV_per_atom": 32}, "notes_on_the_results": {"notes": ["By their coarse meshes of k-points, the list's energies can be several meV off.", "Spins are opposed in all of the Cu–Cu pairs at 3.21 Å and in all at 3.79 Å. The pairs that O bridges at over 140° are Cu–O–Cu at 3.79 Å (180°) and 4.14 Å (175°), all opposed.", "This is the lowest state found from 14 collinear starts. The list's distances and energies, per Cu, are from rougher runs with fewer k-points, on the structure relaxed from parallel spins. With the full k-points, and relaxed only where that promised a gain, this state lies 78 meV per Cu below parallel spins. Relaxing this order promised next to no gain, so its structure is the one to which the parallel start relaxed. The list leaves out further states, from −3.6 up. In the list, the state at 0 is a metal.", "Without a U, the gap in r²SCAN of a compound with moments on an open d shell can be several times too narrow."]}}